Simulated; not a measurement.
{"formula": "Ba6OSe3S2", "space_group": "C2/m", "property": "electric field gradients and quadrupole couplings", "method": {"name": "r²SCAN+rVV10", "program": "dft", "known_error": "In our tests on 74 crystals, 83 quadrupole couplings of various elements lay typically 10% from the measured ones, and within 25% four times in five, though small ones can be far off."}, "notes": ["The gradients are for atoms at rest. Vzz is the tensor's principal value of largest size. A coupling is the size of eQVzz/h, for the isotope's tabulated quadrupole moment Q (Stone, IAEA, INDC(NDS)-0833, 2021). A site's number counts its element's sites in the structure's order.", "The remaining notes are on the crystal's structure and ground state.", "The gap in r²SCAN+rVV10 is typically 20 to 30% too narrow, by our tests."], "caution": "Some of these results are doubtful; see the notes after them.", "values": {"sites": {"Ba1": {"Vzz_1e21_V_per_m2": 3.2, "asymmetry": 0.1, "isotope": "137Ba", "quadrupole_coupling_size_MHz": 18.3, "highest_NQR_line_MHz": 9.15}, "Ba2": {"Vzz_1e21_V_per_m2": -1.27, "asymmetry": 0.11, "isotope": "137Ba", "quadrupole_coupling_size_MHz": 7.26, "highest_NQR_line_MHz": 3.64}, "Ba3": {"Vzz_1e21_V_per_m2": -5.52, "asymmetry": 0.48, "isotope": "137Ba", "quadrupole_coupling_size_MHz": 31.5, "highest_NQR_line_MHz": 16.3}, "O": {"Vzz_1e21_V_per_m2": -1.15, "asymmetry": 0.79, "Vzz_axis": "towards a neighbouring Ba", "isotope": "17O", "quadrupole_coupling_size_MHz": 0.713, "highest_NQR_line_MHz": 0.195}, "Se1": {"Vzz_1e21_V_per_m2": 3.62, "asymmetry": 0.93}, "Se2": {"Vzz_1e21_V_per_m2": 2.28, "asymmetry": 0.11}, "S": {"Vzz_1e21_V_per_m2": -0.64, "asymmetry": 0.48, "isotope": "33S", "quadrupole_coupling_size_MHz": 1.07, "highest_NQR_line_MHz": 0.554}}}, "structure": {"cell": {"a": 19.565, "b": 4.5, "c": 9.032, "beta": 103.54}, "sites": [["Ba", "4i", 0.1526, 0, 0.0807], ["Ba", "4i", 0.1689, 0, 0.5812], ["Ba", "4i", 0.4999, 0, 0.7749], ["O", "2a", 0, 0, 0], ["Se", "2c", 0, 0, 0.5], ["Se", "4i", 0.3305, 0, 0.1628], ["S", "4i", 0.3362, 0, 0.6701]], "relaxed_in": "r²SCAN+rVV10", "starting_structure": "a calculated one from the Alexandria database"}, "ground_state": {"method": "r²SCAN+rVV10", "program": "dft", "energy_above_hull_meV_per_atom": 81, "magnetic_order": "none"}, "notes_on_the_results": {"notes": ["By Löwdin's projections, O's p orbital along the axis of Vzz holds 1.68 electrons, and the two across it 1.66 each on average. These counts move charge from anions to cations, so they compare only between sites with like neighbours, and to about 0.03 electron. In our tests an imbalance of under 0.2 electron followed the gradient poorly.", "Where the asymmetry is near 1, Vzz's sign and axis say little."]}, "run_times": {"this_property": ["r²SCAN+rVV10 single point with electric field gradients (12 atoms, 108 k-points): 13 s on 16 vCPUs (AMD EPYC).", "r²SCAN+rVV10 single point (12 atoms, 108 k-points): 16 s on 16 vCPUs (AMD EPYC).", "Together these used 7.7 vCPU-minutes."]}}